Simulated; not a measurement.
{"formula": "Ge3N4", "space_group": "P6_3/m", "property": "relaxed structure and ground state", "method": {"name": "BLYP", "program": "dft", "in_general": "The crystal is relaxed with density functional theory in a plane-wave PAW code, using BLYP, a GGA functional, with spin. DFT starts from a learned potential's guess (PET-MAD or PET-OMat) where that lies near the starting structure, and from the starting structure too where the guess goes far. A few collinear magnetic orders are tried wherever a moment survives, and the relaxation keeps the starting symmetry unless such an order lowers it. All this is at 0 K, for perfectly ordered crystals, without zero-point energy, spin–orbit coupling, a Hubbard U or long-range dispersion forces."}, "structure": {"cell": {"a": 8.2, "c": 3.144}, "sites": [["Ge", "6h", 0.1727, 0.4058, 0.25], ["N", "2c", "1/3", "2/3", 0.25], ["N", "6h", 0.3305, 0.301, 0.25]], "relaxed_in": "BLYP", "starting_structure": "a calculated one from the Materials Project", "before_relaxation": {"space_group": "P6_3/m", "cell": {"a": 8.051, "c": 3.084}, "sites": [["Ge", "6h", 0.1709, 0.4063, 0.25], ["N", "2c", "1/3", "2/3", 0.25], ["N", "6h", 0.3304, 0.3031, 0.25]]}}, "values": {"volume_Å3_per_atom": 13.08, "density_g_per_cm3": 4.97, "formation_energy_eV_per_atom": 0.147, "band_gap_eV": 1.52, "least_direct_gap_eV": 1.52, "magnetic_order": "none"}, "notes_on_the_results": {"notes": ["Relaxed Ge₃N₄: space group P6_3/m, 14 atoms in the primitive cell, 13.08 Å³ per atom, 4.97 g/cm³", "Neighbours: Ge has 4 N (3 at 1.87 and 1 at 1.88 Å) [GeN₄ tetrahedron, angles 106 to 114°]. N1 has 3 Ge at 1.87 Å. N2 has 3 Ge (2 at 1.87 and 1 at 1.88 Å). The shortest Ge–Ge distance is 3.14 Å.", "Formation energy: 0.147 eV per atom, from Ge (space group Fd-3m) and N₂ molecules.", "Magnetism: no moments survive from a start with parallel spins.", "Band gap (BLYP): 1.52 eV, direct, at Γ."]}, "run_times": {"this_calculation": ["BLYP single point, 2 runs (14 atoms): 7 s (72 k-points, spin-polarised) and 7 s (300 k-points) on 4 vCPUs (AMD EPYC).", "BLYP relaxation (14 atoms, 72 k-points, 6 steps): 16 s on 4 vCPUs (AMD EPYC).", "BLYP single point with band energies, 2 runs (14 atoms, 63 k-points): 4 s (bands at 3 k-points) and 9 s (bands at 67 k-points) on 4 vCPUs (AMD EPYC).", "Together these used 2.9 vCPU-minutes."]}}